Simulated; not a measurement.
{"formula": "SrCuSi3", "space_group": "I4mm", "property": "electric field gradients and quadrupole couplings", "method": {"name": "r²SCAN", "program": "dft", "known_error": "In our tests on 74 crystals, 83 quadrupole couplings of various elements lay typically 10% from the measured ones, and within 25% four times in five, though small ones can be far off."}, "notes": ["The gradients are for atoms at rest. Vzz is the tensor's principal value of largest size. A coupling is the size of eQVzz/h, for the isotope's tabulated quadrupole moment Q (Stone, IAEA, INDC(NDS)-0833, 2021). A site's number counts its element's sites in the structure's order."], "caution": "Some of these results are doubtful; see the notes after them.", "values": {"sites": {"Sr": {"Vzz_1e21_V_per_m2": 1.88, "asymmetry": 0.0, "isotope": "87Sr", "quadrupole_coupling_size_MHz": 13.8, "highest_NQR_line_MHz": 2.31}, "Cu": {"Vzz_1e21_V_per_m2": -1.3, "asymmetry": 0.0, "Vzz_axis": "along c (towards a neighbouring Si)", "isotope": "63Cu", "quadrupole_coupling_size_MHz": 6.91, "highest_NQR_line_MHz": 3.46}, "Si1": {"Vzz_1e21_V_per_m2": -2.61, "asymmetry": 0.0}, "Si2": {"Vzz_1e21_V_per_m2": -3.79, "asymmetry": 0.65}}}, "structure": {"cell": {"a": 4.266, "c": 9.842}, "sites": [["Sr", "2a", 0, 0, 0], ["Cu", "2a", 0, 0, 0.3648], ["Si", "2a", 0, 0, 0.6132], ["Si", "4b", 0, 0.5, 0.2487]], "relaxed_in": "r²SCAN", "starting_structure": "a calculated one from the Open Quantum Materials Database"}, "ground_state": {"method": "r²SCAN", "program": "dft", "energy_above_hull_meV_per_atom": 70, "magnetic_order": "none"}, "notes_on_the_results": {"notes": ["By Löwdin's projections, Cu's d orbitals hold 9.66 electrons, and dxy + dx²−y² − (dxz + dyz)/2 − dz² is −0.02, with z along the axis of Vzz. These counts move charge from anions to cations, so they compare only between sites with like neighbours, and to about 0.03 electron. A positive imbalance makes Vzz more positive, but uneven p orbitals, which aren't counted, often outweigh it.", "At Sr, Si1 and Si2, a coarser mesh of k-points may change the gradient by up to a quarter, or by 0.04 × 10²¹ V/m² where it is small."]}, "run_times": {"this_property": ["r²SCAN single point with electric field gradients, 2 runs (5 atoms): 15 s (2,025 k-points) and 28 s (4,500 k-points) on 4 vCPUs (Intel Xeon).", "r²SCAN single point (5 atoms, 972 k-points): 12 s on 4 vCPUs (Intel Xeon).", "Together these used 3.7 vCPU-minutes."]}}